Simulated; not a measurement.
{"formula": "PdPtAuZn", "space_group": "F-43m", "property": "relaxed structure and formation energy", "method": {"name": "r²SCAN", "program": "dft", "known_error": "On alloys and other crystals with few anions or none in our tests, it missed measured formation enthalpies by 0.05 eV per atom and volumes by 1.5% on average. Its competing phases and elements may have used any of our builds. Put on one zero, their energies agreed within 0.13 meV per atom in nine of ten, but about one magnetic run in fifty ended in another state."}, "notes": ["A learned potential took the relaxation's first steps, and DFT finished it. No distortion of lower symmetry was looked for, except any that an order of spins or orbitals brings, so the crystal may be unstable against one.", "The values with spin–orbit coupling rest on a further run, with no atom moved. All the others leave it out.", "The hull is built from a list of measured and predicted phases of these elements, in the same method. Most of those were relaxed by a learned potential and then loosely by DFT, which in a few left the potential's cell as it was.", "In our tests the cohesive energies of 22 transition metals missed by 0.4 eV per atom on average, and a compound carries its elements' errors in proportion.", "The states at the Fermi level are averaged over about 0.1 eV.", "The formation energy is relative to fcc Pd (ferromagnetic in r²SCAN, unlike the real metal; the moments lower that metal by about 10 meV per Pd atom), fcc Pt, fcc Au and hcp Zn.", "Our list of phases has no other structure of this formula, so none was compared."], "values": {"formation_energy_eV_per_atom": -0.291, "energy_above_hull_meV_per_atom": 88, "cohesive_energy_eV_per_atom": 3.96, "band_gap_eV": 0.0, "states_at_fermi_level_per_eV_per_atom": 0.28, "unenhanced_sommerfeld_coefficient_mJ_per_K2_per_mol_of_atoms": 0.66, "density_g_per_cm3": 15.24, "volume_Å3_per_atom": 15.36, "magnetic_order": "none", "formation_energy_with_spin_orbit_eV_per_atom": -0.285, "band_gap_with_spin_orbit_eV": 0.0, "states_at_fermi_level_with_spin_orbit_per_eV_per_atom": 0.28, "dimensions_of_bonding": 3, "is_polar": false, "nearest_neighbours_Å": {"Pd–Au": 2.71, "Pd–Zn": 2.71, "Pt–Au": 2.71}, "neighbours": {"Pd": "4 Au at 2.71 Å, 4 Zn at 2.71 Å and 6 Pt at 3.13 Å", "Pt": "4 Au at 2.71 Å, 4 Zn at 2.71 Å and 6 Pd at 3.13 Å", "Au": "4 Pd at 2.71 Å, 4 Pt at 2.71 Å and 6 Zn at 3.13 Å", "Zn": "4 Pd at 2.71 Å, 4 Pt at 2.71 Å and 6 Au at 3.13 Å"}, "lowest_mixture_of_other_formulas": [{"formula": "Pd2AuZn", "space_group": "P4/mmm", "share_of_atoms": 0.385, "formation_energy_eV_per_atom": -0.401, "structure_is_from": "Alexandria"}, {"formula": "Pd3Au8", "space_group": "C2/m", "share_of_atoms": 0.211, "formation_energy_eV_per_atom": -0.099, "structure_is_from": "Alexandria"}, {"formula": "PtZn", "space_group": "P4/mmm", "share_of_atoms": 0.211, "formation_energy_eV_per_atom": -0.632, "structure_is_from": "the Materials Project"}, {"formula": "Pt3Zn", "space_group": "Pm-3m", "share_of_atoms": 0.192, "formation_energy_eV_per_atom": -0.364, "structure_is_from": "the Materials Project"}], "energy_above_that_mixture_meV_per_atom": 88}, "structure": {"cell": {"a": 6.264}, "sites": [["Pd", "4a", 0, 0, 0], ["Pt", "4b", 0.5, 0.5, 0.5], ["Au", "4c", 0.25, 0.25, 0.25], ["Zn", "4d", 0.75, 0.75, 0.75]], "relaxed_in": "r²SCAN", "before_relaxation": {"source": "a calculated one from the Alexandria database", "space_group": "F-43m", "cell": {"a": 6.326}, "sites": [["Pd", "4a", 0, 0, 0], ["Pt", "4b", 0.5, 0.5, 0.5], ["Au", "4c", 0.25, 0.25, 0.25], ["Zn", "4d", 0.75, 0.75, 0.75]]}}, "notes_on_the_results": {"notes": ["No lower state came from starting with parallel spins."]}, "run_times": {"relaxation_and_ground_state": ["The learned potential PET-MAD, first guess at the structure, which DFT may not use (4 atoms): 17 s on 4 vCPUs (Intel Xeon).", "r²SCAN single point, 4 runs (4 atoms): from 4 s (8×8×8 k-mesh, light settings) to 6 s (8×8×8 k-mesh, spin-polarised, light settings) on 4 vCPUs (AMD EPYC), summing to 20 s.", "r²SCAN relaxation, 2 runs (4 atoms): 5 s (9×9×9 k-mesh, 5 steps) and 12 s (15×15×15 k-mesh, 4 steps) on 4 vCPUs (AMD EPYC).", "r²SCAN single point with band energies (4 atoms, 9×9×9 k-mesh, bands at 132 k-points): 7 s on 4 vCPUs (AMD EPYC).", "r²SCAN single point with density of states (4 atoms, 13×13×13 k-mesh): 8 s on 4 vCPUs (AMD EPYC).", "r²SCAN+SOC single point with density of states (4 atoms, 13×13×13 k-mesh): 7 s on 16 vCPUs (AMD EPYC).", "Together these used 6.5 vCPU-minutes."]}}